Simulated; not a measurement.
{"formula": "CaY2Se4", "space_group": "Imma", "property": "lattice thermal conductivity", "of": {"temperature_K": 600}, "method": {"name": "the phonons' Boltzmann equation with three-phonon, four-phonon and isotope scattering, and wave-like tunnelling between branches, on forces from r²SCAN+rVV10", "program": "The DFT code, phono3py 4.13 and FourPhonon 1.3, with our own scripts for the force constants", "known_error": "In our test of r²SCAN near 300 K on 44 crystals that are bonded in three dimensions, it lay typically 13% above single crystals' measured values and 50% above polycrystals', and one in ten was off by a factor of 2."}, "notes": ["The crystal is taken as perfectly ordered, and any mixing of its elements on one kind of site, as in a solid solution, would usually lower the conductivity, and greatly if their masses differ widely.", "The conductivity is a mean over directions, for the perfect lattice as it is at 0 K, whether or not that survives to this temperature.", "The force constants were fitted to the forces in 100 randomly displaced supercells, with Born charges found by perturbation theory with r²SCAN.", "The strongest bonds set the cubic forces' share, which says little of a loosely held atom.", "The carriers' medians are weighted by the heat that each mode carries, and that of the free path needn't be the product of the other two. These medians follow whichever modes still carry the heat, so more scattering can raise them.", "Branches are counted from the lowest at each wavevector.", "The phonons' mesh has 490 wavevectors, and a listed mode's share of the heat is that of all its equivalent wavevectors together. The modes nearest Γ also stand for the longer waves that the mesh misses, so their shares, and those of the lowest frequencies, depend on the mesh.", "Tunnelling between branches is in the conductivity, and is left out of the shares of the heat and of the medians.", "An element's sites are numbered in the order in which the structure lists them.", "Wavevectors q are in the reciprocal axes of the conventional cell.", "The remaining notes are on the crystal's structure and ground state.", "The gap in r²SCAN+rVV10 is typically 20 to 30% too narrow, by our tests."], "caution": "The crystal's structure or ground state is in some doubt; see the notes after the results.", "values": {"conductivity_W_per_m_K": 2.3, "conductivity_by_axis_W_per_m_K": {"a": 2.8, "b": 2.0, "c": 2.2}, "isotopically_pure_conductivity_W_per_m_K": 2.3, "conductivity_in_100_nm_grains_W_per_m_K": 1.7, "conductivity_by_axis_within_one_100_nm_grain_W_per_m_K": {"a": 2.1, "b": 1.4, "c": 1.6}, "frequency_below_which_heat_is_carried_in_100_nm_grains_cm-1": {"50%": 58, "90%": 144}, "percent_of_heat_by_the_lowest_three_branches_in_100_nm_grains": 56, "lattice_thermal_diffusivity_mm2_per_s": 1.6, "isochoric_heat_capacity_MJ_per_m3_K": 1.47, "heat_carriers": {"median_free_path_nm": 18, "median_speed_km_per_s": 2.2, "median_lifetime_ps": 8.2, "percent_of_heat_capacity_that_carries_half_the_heat": 1.4}, "frequency_below_which_heat_is_carried_cm-1": {"50%": 47, "90%": 128}, "percent_of_heat_by_frequency_cm-1": {"0 to 20": 18, "20 to 40": 25, "40 to 60": 22, "60 to 80": 11, "80 to 100": 9, "100 to 120": 4, "120 to 140": 3, "140 to 160": 3, "160 to 180": 2, "over 180": 3}, "percent_of_heat_by_branch": {"1": 30, "2": 19, "3": 18, "4": 3, "5": 5, "6": 3, "7 to 42": 22}, "modes_that_carry_the_most_heat": [{"branch": 1, "at": "q = (0, 1/7, 0)", "equivalent_wavevectors": 2, "frequency_cm-1": 14, "speed_km_per_s": 2.3, "lifetime_ps": 160, "percent_of_heat": 3.3}, {"branch": 2, "at": "q = (1/7, 1/7, 0)", "equivalent_wavevectors": 4, "frequency_cm-1": 20, "speed_km_per_s": 2.3, "lifetime_ps": 93, "percent_of_heat": 3.1}, {"branch": 1, "at": "q = (1/7, 1/7, 1/5)", "equivalent_wavevectors": 8, "frequency_cm-1": 24, "speed_km_per_s": 2.3, "lifetime_ps": 50, "percent_of_heat": 3.1}, {"branch": 2, "at": "q = (0, 0, 1/5)", "equivalent_wavevectors": 2, "frequency_cm-1": 14, "speed_km_per_s": 2.4, "lifetime_ps": 130, "percent_of_heat": 2.8}, {"branch": 1, "at": "q = (0, 0, 1/5)", "equivalent_wavevectors": 2, "frequency_cm-1": 14, "speed_km_per_s": 2.3, "lifetime_ps": 140, "percent_of_heat": 2.7}, {"branch": 1, "at": "q = (1/7, 1/7, 0)", "equivalent_wavevectors": 4, "frequency_cm-1": 19, "speed_km_per_s": 2.2, "lifetime_ps": 78, "percent_of_heat": 2.6}, {"branch": 1, "at": "q = (1/7, 0, 0)", "equivalent_wavevectors": 2, "frequency_cm-1": 14, "speed_km_per_s": 2.4, "lifetime_ps": 110, "percent_of_heat": 2.5}, {"branch": 3, "at": "q = (1/7, 0, 1/5)", "equivalent_wavevectors": 4, "frequency_cm-1": 36, "speed_km_per_s": 4.2, "lifetime_ps": 16, "percent_of_heat": 1.9}], "heat_capacity_weighted_anharmonic_linewidth_percent_of_frequency": 2.3, "cubic_forces_at_classical_thermal_displacements_percent_of_harmonic": 26, "four_phonon_percent_of_heat_carrying_phonons_scattering": 10, "tunnelling_percent_of_conductivity": 10}, "structure": {"cell": {"a": 8.254, "b": 8.269, "c": 11.444}, "sites": [["Ca", "4a", 0, 0, 0], ["Y", "4b", 0, 0, 0.5], ["Y", "4c", 0.25, 0.25, 0.25], ["Se", "8h", 0, 0.0113, 0.2534], ["Se", "8i", 0.2434, 0.25, 0.5011]], "relaxed_in": "r²SCAN+rVV10", "starting_structure": "a calculated one from the Alexandria database"}, "ground_state": {"method": "r²SCAN+rVV10", "program": "dft", "energy_above_hull_meV_per_atom": 18, "magnetic_order": "none"}, "notes_on_the_results": {"notes": ["The conductivity would be 13% higher without four-phonon scattering, and unchanged in the relaxation-time approximation.", "Our own correction for the longest sound waves, which phono3py's mesh samples poorly, gives 11% of the conductivity.", "The grains' walls are taken to scatter every phonon. The conductivity in grains includes 0.24 W/(m K) of tunnelling, which was calculated again with the walls' scattering added to the modes' widths. The values by axis within one grain include tunnelling.", "Tunnelling isn't calculated again for the mean values without four-phonon scattering and with one isotope of each element, but is held at 0.24 W/(m K).", "By the fitted force constants, the lowest optical mode at Γ is 62 cm⁻¹, with 50% of its kinetic energy on Y (43% on Y1) and 44% on Se (39% on Se1); and the lowest mode of the waves that double the cell, at the zone-boundary point q = (0, 0, 1), is 30 cm⁻¹, with 50% of its kinetic energy on Se (37% on Se2 and 13% on Se1), 34% on Y (34% on Y1) and 16% on Ca. Under 40 cm⁻¹ the fit can be off by tens of cm⁻¹, and can hide a weak instability. A mode can be low because its atoms are heavy, so these shares needn't show which atom is held most loosely.", "A separate calculation of its harmonic spectrum, by frozen waves, found no imaginary mode at its own wavevectors.", "The remaining notes are on the crystal's structure and ground state.", "The crystal lies 18 meV per atom above another structure of this formula, one built by analogy with a form of CaY₂S₄, in space group Pnma."]}, "run_times": {"this_property": ["Drawing of randomly displaced supercells: 2 s on 4 vCPUs (AMD EPYC).", "r²SCAN+rVV10 single point, 104 runs: from 8 s (42 atoms, 4 k-points) to 53 s (70 atoms, 12 k-points) on 16 vCPUs, summing to 35 min.", "r²SCAN DFPT permittivity and Born charges with their ground state (14 atoms, 4×4×4 k-mesh, further k-points of its own for the field's response): 53 s on 16 vCPUs (AMD EPYC).", "phono3py and FourPhonon, phonon Boltzmann transport with three-phonon scattering and randomly sampled four-phonon processes, after a fit of force constants to given forces (14 atoms, 490 three-phonon q-points): 3.1 min on 16 vCPUs (Intel Xeon).", "Together these used 10 vCPU-hours."]}}